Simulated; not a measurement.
{"formula": "CuCrTiS4", "space_group": "Imma", "property": "magnetic ground state among collinear orders", "method": {"name": "r²SCAN", "program": "dft", "known_error": "On metals of V to Ni other than oxides and halides in our tests, it told rightly whether a magnet has a net moment or is an antiferromagnet in 82 of 96, made strong magnets' net moments 14% too large on average, and gave moments to 13 of 22 that have no magnetic order. Its competing phases and elements may have used any of our builds. Put on one zero, their energies agreed within 0.13 meV per atom in nine of ten, but about one magnetic run in fifty ended in another state."}, "notes": ["The moments are spins alone, and a site's is that within a sphere whose radius is about 0.4 of its atom's shortest bond.", "A label such as S2 counts that element's sites, in the structure's order.", "Plain r²SCAN's moments in the antiferromagnetic metals that we tested were about right where the measured ones are large, but 1 to 2 μB too high where those are about 2 μB or less. Plain r²SCAN also gives moments, small or large, to many metals that have no magnetic order."], "caution": "Some of these results are doubtful; see the notes after them.", "structure": {"cell": {"a": 6.971, "b": 7.095, "c": 9.914}, "sites": [["Cu", "4e", 0, 0.25, 0.6249], ["Cr", "4a", 0, 0, 0], ["Ti", "4c", 0.25, 0.25, 0.25], ["S", "8h", 0, 0.0101, 0.2441], ["S", "8i", 0.2347, 0.25, 0.0054]], "relaxed_in": "r²SCAN", "starting_structure": "a calculated one from the Materials Project"}, "values": {"magnetic_order": "antiferromagnetic", "kind_of_order_is_decided_in_this_method": true, "net_moment_μB_per_formula_unit": 0.0, "site_moments_μB": {"Cr": [2.72, -2.72], "S2": [0.04, -0.04]}, "list_of_orders": [{"order": "the ground state's order (spins opposed in none of the Cr–Cr pairs at 3.55 Å, all at 6.06 Å and none at 6.97 Å)", "energy_meV_per_magnetic_atom": -13.0}, {"order": "spins opposed in none of the Cr–Cr pairs at 3.55 Å, half at 6.06 Å and all at 6.97 Å", "energy_meV_per_magnetic_atom": -6.4}, {"order": "spins opposed in half of the Cr–Cr pairs at 3.55 Å, half at 6.06 Å and all at 6.97 Å", "energy_meV_per_magnetic_atom": -1.8}, {"order": "spins opposed in half of the Cr–Cr pairs at 3.55 Å, half at 6.06 Å and none at 6.97 Å", "energy_meV_per_magnetic_atom": -1.6}, {"order": "parallel spins", "energy_meV_per_magnetic_atom": 0}, {"order": "spins opposed in all of the Cr–Cr pairs at 3.55 Å, none at 6.06 Å and none at 6.97 Å", "energy_meV_per_magnetic_atom": 3.3}]}, "ground_state": {"method": "r²SCAN", "program": "dft", "energy_above_hull_meV_per_atom": 0}, "notes_on_the_results": {"notes": ["By their coarse meshes of k-points, the list's energies can be several meV off.", "Spins are parallel out to 3.55 Å, and opposed in all of the Cr–Cr pairs at 6.06 Å and in none at 6.97 Å. The spins form alternating (001) layers, 5.0 Å apart.", "This is the lowest state found from ten collinear starts. The list's distances and energies, per Cr, are from rougher runs with fewer k-points, on the structure relaxed from parallel spins. With the full k-points, and relaxed only where that promised a gain, this state lies 13.0 meV per Cr below parallel spins. Relaxing this order promised next to no gain, so its structure is the one to which the parallel start relaxed. The list leaves out further states, from +7.6 up.", "The ground state's bands, in r²SCAN, touch or overlap only slightly, and that functional can close a real gap."]}}